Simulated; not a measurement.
{"formula": "UO2(IO3)2", "space_group": "P2_1/c", "property": "surface energy and band edges", "of": {"face": "(0 1 1)", "termination": "I, with O at 0.33 Å beneath it as cut"}, "method": {"name": "r²SCAN on a slab, with HSE06 for the band edges that are marked so", "program": "dft", "known_error": "In our tests on ten faces, ionisation energies were on average 0.4 eV off in HSE06 and 0.8 in r²SCAN, and up to 1.1 and 1.7 too low (MgO), and seven faces' affinities 0.3 and 0.4 eV off on average, and up to 0.9 and 1.2; the surface energy is untested."}, "notes": ["The band edges are the crystal's own, and leave out the face's states in the gap.", "The cut breaks 2.7 I–O (2.48 Å) bonds per nm², for the two new faces together.", "The slab is bare and stoichiometric. A learned potential (PET-OMat) chose its cut and starting positions, from which r²SCAN relaxed it, with its middle held. A reconstruction may have been missed.", "The remaining notes are on the crystal's structure and ground state.", "Where empty 5f levels set the gap, that in r²SCAN can be far narrower than a hybrid functional's, and we haven't tested it against measurement.", "With spin–orbit coupling a gap in r²SCAN is usually too narrow, so it needn't be nearer the real one than the gap without."], "caution": "Some of these results are doubtful; see the notes after them.", "values": {"surface_energy_J_per_m2": 0.33, "ionisation_energy_eV": 7.25, "electron_affinity_eV": 4.64, "ionisation_energy_hse06_eV": 7.9, "electron_affinity_hse06_eV": 3.69, "gap_at_face_eV": 2.03, "filled_surface_states_above_valence_top_eV": 0.45, "empty_surface_states_below_conduction_bottom_eV": 0.12, "tensile_surface_stress_averaged_over_directions_N_per_m": -0.2, "outer_atoms_move_out_from_slab_middle_A": {"I": 0.37}}, "structure": {"cell": {"a": 4.247, "b": 16.581, "c": 5.731, "beta": 117.58}, "sites": [["U", "2a", 0, 0, 0], ["I", "4e", 0.4011, 0.162, 0.7202], ["O", "4e", 0.1635, 0.6306, 0.7439], ["O", "4e", 0.1816, 0.0554, 0.3013], ["O", "4e", 0.4214, 0.0642, 0.8883], ["O", "4e", 0.4443, 0.7261, 0.4964]], "relaxed_in": "r²SCAN", "starting_structure": "a measured one from the Crystallography Open Database", "slab": {"atoms": 110, "thickness_A": 24.3, "surface_cell": {"a": 4.25, "b": 17.42, "gamma": 84.7}}}, "ground_state": {"method": "r²SCAN", "program": "dft", "energy_above_hull_meV_per_atom": 0, "magnetic_order": "none"}, "notes_on_the_results": {"notes": ["Relaxing moves O atoms by up to 1.2 Å, so the values are of a face that has rearranged, and may no longer end as it was cut.", "The band edges in HSE06 rest on its gap for the crystal, of 4.21 eV. Spin–orbit coupling, which is left out, may narrow this gap, as it does those of UO₃'s forms by 0.4 to 1.0 eV (Wei et al., 2025). Without it, HSE06's gaps for four of those are 0.3 to 1.3 eV wider than the measured ones. A uranyl group also absorbs light from about 2.5 eV (Skrodzki et al., 2018, Sci. Rep. 8, 11629), by an excitation within the group, which a band gap leaves out.", "The values leave out spin–orbit coupling, which takes the crystal's gap from 2.61 to 2.28 eV, and can move both band edges."]}, "run_times": {"this_property": ["The learned potential PET-OMat, first guess at the structure, which DFT may not use (22 atoms): 9 s on 4 vCPUs (Intel Xeon).", "The learned potential PET-OMat, screening and relaxations of candidate slabs, 4 runs: from 2.4 min (at most 128 atoms, 1 face) to 7.2 min (at most 128 atoms, 13 faces) on 16 vCPUs, summing to 19 min.", "r²SCAN relaxation in a fixed cell, 6 runs (cell with vacuum): from 22 s (22 atoms, 16 k-points, 7 steps) to 1.8 min (88 atoms, 4 k-points, 8 steps) on 16 vCPUs, summing to 5.7 min.", "r²SCAN single point, 5 runs (22 atoms): from 30 s (40 k-points) to 43 s (20 k-points, cell with vacuum) on 4 vCPUs (Intel Xeon), summing to 3.1 min.", "r²SCAN single point, 7 runs (cell with vacuum): from 11 s (66 atoms, 3 k-points) to 98 s (88 atoms, 10 k-points) on 16 vCPUs, summing to 5.3 min.", "r²SCAN single point with band energies, 3 runs (cell with vacuum): from 90 s (110 atoms, 10 k-points, bands at 26 k-points) to 4.2 min (88 atoms, 10 k-points, bands at 21 k-points) on 16 vCPUs, summing to 7.8 min.", "r²SCAN single point with band energies, 2 runs (22 atoms, bands at 1 k-point): 19 s (24 k-points) and 24 s (20 k-points) on 4 vCPUs (Intel Xeon).", "HSE06 single point with band energies (22 atoms, 24 k-points, bands at 4 k-points): 3.0 min on 16 vCPUs (Intel Xeon).", "HSE06 single point, 3 runs (cell with vacuum): from 80 s (22 atoms, 9 k-points) to 2.4 h (66 atoms, 3 k-points) on 16 vCPUs, summing to 3.4 h.", "Together these used 66 vCPU-hours.", "These runs were for 3 cuts of its faces together."]}}